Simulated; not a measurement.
{"material": "amorphous SiO₂/largely crystalline HfO₂ with an oxide layer of 75% Gd and 25% Sr", "family": "dipole layers between amorphous silica and largely crystalline hafnia", "design": {"dopant": "Sr", "codopant": "Gd", "share": 75}, "added_cations_1e14_per_cm2": {"Gd": 5.44, "Sr": 1.81}, "method": "Learned potentials made this structure. NEP89 quenched the two films, and PET-MAD relaxed them, and then, with every mass set to 25 u, melted the middle of the stack at 5000 K, held it at 3200 K for 4.5 ps, cooled it to 1400 K in 9 ps and then to 100 K, and relaxed it. r²SCAN in VASP at 420 eV (PAW, Γ point, dipole correction) then relaxed it for up to 12 steps, towards 0.12 eV/Å. Atoms tagged 0 stayed where the potentials put them, and those tagged 2 moved as one body. A threshold shift is the vacuum step of a blank, which is the same stack with a layer of HfO₂, less this stack's. The learned potential is poor for open 4f shells, so it melted Y in place of Gd, and only the DFT relaxation tells the two apart. There Gd is trivalent, with its 4f electrons held in the core, so their levels are left out of the gap. Our DFT code has no PAW file of Eu, Gd or Yb with 4f in the core, so VASP calculated these cells. The undoped ones are our DFT code's.", "check_against_measurements": "This method missed its check: for six elements, differences between mean shifts were 0.32 V off, where 0.25 was allowed and predicting no change gives 0.44. That supports a large change's direction, and not its size. The other quantities are unchecked. Measured with Gd alone, in other stacks: about −0.35 V from a cap of unknown dose, though +0.11 V without the gate's silicon overlayer (Caraveo-Frescas et al., Applied Physics Letters, 2012). Measured with Sr alone, in other stacks: the most negative of five caps of unknown dose (Kirsch et al., Applied Physics Letters, 2008), whose shifts were 0.25 to 0.6 V in size (Sivasubramani et al., VLSI Symposium 2007).", "limits": "There is no silicon channel, gate metal or fixed charge, and the layer was put at the interface by hand. The potentials have no explicit long-range electrostatics. PET-MAD's energies favour large dipoles more than r²SCAN's do, so it probably exaggerates differences between layers. The slab's free faces can set its gap. The melt's height is fixed by an assumed volume for each oxide, which the added thickness mostly repeats.", "note": "This is one small glass. Its step scatters from glass to glass by 0.6 to 1.2 V, depending on the layer, so only the mean of many is a prediction. A state's shares are of its weight inside VASP's PAW spheres, and another division would give other shares.", "zero_of_the_shifts": "The blank only adds HfO₂ to HfO₂, which should shift nothing, yet its vacuum step lies 0.26 ± 0.05 V from that of the stack with no layer, for an unknown cause. So the zero of these shifts is unsure by about that much, and those from the blank were mostly more negative than the measured ones.", "threshold_shift_of_all_cells_V": {"mean": -0.618, "standard_error": 0.074, "cells": 128, "mean_from_the_stack_with_no_layer": -0.353}, "r2SCAN": {"vacuum_step_hafnia_less_silica_eV": -0.286, "slab_gap_eV": 3.94, "highest_filled_state_shares": {"Si": 0.0, "O": 0.89, "Hf": 0.04, "Gd": 0.06, "Sr": 0.0}, "lowest_empty_state_shares": {"Si": 0.06, "O": 0.2, "Hf": 0.0, "Gd": 0.74, "Sr": 0.0}, "threshold_shift_V": -1.087, "largest_force_left_eV_per_angstrom": 0.385, "dopants": {"Gd": {"effective_coordination_number": 4.73, "oxygen_bond_angstrom": 2.254, "share_of_its_oxygens_on_Si": 0.41, "share_of_its_oxygens_on_Hf": 0.55}, "Sr": {"effective_coordination_number": 4.83, "oxygen_bond_angstrom": 2.598, "share_of_its_oxygens_on_Si": 0.4, "share_of_its_oxygens_on_Hf": 0.5}}, "Si_O_Si_bridges": 43, "oxygens_on_one_Si": 10, "O_O_bonds": 0}, "structure_from_the_learned_potentials": {"cell_angstrom": [10.5, 10.5, 29.0], "elements": "Si Si Si O Si O Si O O O O Si Si Si Si O O Si O Si Si O O Si O Si O O Si O O Si O Si O Si Si O Si Si Si O O O O O O O O Si O O O O Si O O O O O O O O O O O O O O O O O O Hf Hf O O O O O O O O O Hf O O O O O O O O Hf O O O Hf O Hf O O Hf O Hf Hf Hf O O O Hf O O Hf Hf O O Hf O O Hf Hf O O O Hf Hf O O Hf Hf O Hf O O O O Hf Hf O O Hf O O Gd Sr Sr O O O O Gd Gd O Gd O Gd O O O Gd O O", "tags": "1011110001110111010111011010011010000100011100000101010010010000010101112111121121112221222121112212112211222222221122221121211112112121121212211111111111111111111", "positions_angstrom": [[3.038, 7.244, 11.262], [4.583, 10.281, 6.115], [5.685, 6.15, 11.025], [9.782, 10.264, 12.261], [9.025, 2.414, 14.174], [8.41, 3.745, 10.076], [7.96, 3.932, 8.5], [3.571, 0.845, 5.357], [2.392, 4.998, 7.619], [0.556, 5.421, 16.554], [5.985, 6.94, 9.641], [8.596, 6.356, 11.952], [2.43, 1.911, 5.874], [3.047, 10.353, 11.407], [4.637, 3.198, 10.449], [3.01, 3.123, 10.635], [4.439, 0.126, 7.718], [2.84, 5.007, 13.322], [9.932, 1.533, 7.373], [9.384, 3.527, 11.394], [9.096, 10.0, 10.866], [4.622, 7.189, 11.75], [4.771, 2.489, 8.895], [1.827, 2.669, 11.664], [5.105, 4.732, 10.505], [3.667, 1.329, 8.519], [3.083, 6.63, 9.754], [2.744, 3.464, 5.446], [8.448, 7.494, 6.672], [8.971, 7.364, 13.11], [2.102, 1.055, 12.014], [3.612, 7.319, 6.402], [2.328, 6.244, 12.316], [7.721, 10.218, 5.933], [0.664, 5.128, 5.753], [2.115, 6.365, 8.45], [6.062, 6.389, 8.14], [0.374, 2.958, 10.987], [2.249, 4.91, 5.994], [8.604, 1.15, 8.227], [9.87, 1.815, 5.769], [4.407, 4.695, 13.281], [10.113, 8.98, 10.054], [8.862, 6.752, 10.387], [9.361, 3.34, 5.432], [0.924, 1.578, 5.304], [7.606, 2.42, 8.042], [9.434, 7.773, 7.949], [8.337, 8.736, 5.631], [9.92, 7.505, 9.439], [4.711, 6.505, 7.28], [8.836, 2.517, 12.543], [7.852, 10.403, 7.546], [7.53, 9.565, 11.055], [9.651, 4.77, 6.175], [9.295, 4.494, 7.748], [0.687, 6.513, 9.198], [6.132, 10.405, 5.588], [3.072, 6.178, 5.346], [9.424, 4.965, 12.141], [4.128, 8.732, 5.816], [7.008, 7.414, 7.365], [8.808, 6.131, 5.841], [6.715, 4.896, 8.13], [2.352, 7.602, 7.411], [10.159, 3.419, 14.804], [8.712, 0.802, 5.19], [2.477, 8.797, 11.33], [2.51, 1.845, 7.501], [8.864, 0.811, 9.787], [6.956, 6.064, 12.006], [1.952, 3.654, 12.942], [8.438, 1.755, 23.737], [3.13, 6.881, 19.593], [8.031, 10.475, 19.625], [7.042, 5.487, 19.247], [6.748, 0.185, 18.044], [8.407, 3.505, 21.782], [3.414, 8.958, 15.338], [1.464, 7.347, 18.403], [0.753, 8.741, 23.81], [1.307, 10.168, 18.618], [9.334, 0.096, 17.925], [2.371, 5.42, 14.822], [4.562, 5.243, 22.267], [8.441, 8.747, 23.746], [8.405, 10.494, 21.79], [1.546, 3.606, 18.036], [5.682, 3.496, 21.97], [3.192, 1.747, 23.749], [8.41, 7.005, 21.781], [4.291, 1.758, 20.153], [0.437, 6.999, 21.981], [2.923, 3.518, 19.652], [9.311, 6.956, 18.07], [9.51, 1.75, 20.066], [3.193, 8.738, 23.737], [7.151, 6.996, 23.363], [3.891, 0.455, 18.01], [9.818, 5.251, 22.268], [6.82, 3.306, 18.001], [4.505, 10.178, 12.09], [7.146, 3.5, 23.363], [3.158, 6.976, 21.789], [8.158, 7.115, 19.741], [2.955, 0.082, 19.692], [9.818, 8.746, 22.28], [3.152, 10.5, 21.792], [3.153, 3.487, 21.783], [3.191, 5.234, 23.743], [9.818, 1.748, 22.275], [0.751, 1.749, 23.805], [0.748, 5.249, 23.801], [7.149, 10.498, 23.371], [1.421, 3.599, 15.864], [1.82, 5.268, 19.919], [0.43, 3.498, 21.984], [1.902, 10.494, 23.38], [6.002, 8.744, 23.794], [0.431, 10.496, 21.997], [8.148, 3.447, 19.607], [5.448, 5.071, 18.052], [5.997, 5.247, 23.792], [4.246, 3.448, 18.109], [8.438, 5.255, 23.734], [0.325, 5.329, 18.545], [5.535, 1.724, 18.42], [0.333, 8.577, 16.044], [6.975, 1.754, 19.988], [1.901, 6.99, 23.374], [10.441, 8.782, 18.005], [9.488, 5.228, 20.155], [4.561, 1.748, 22.272], [9.618, 8.777, 20.051], [5.999, 1.753, 23.796], [1.758, 1.83, 19.848], [7.046, 8.695, 19.748], [4.569, 8.742, 22.27], [0.354, 1.68, 18.386], [5.677, 10.497, 21.986], [3.18, 2.821, 15.299], [1.902, 3.494, 23.371], [5.683, 6.993, 21.972], [4.37, 5.233, 20.09], [3.222, 0.649, 15.996], [8.532, 4.902, 16.11], [5.397, 8.47, 13.924], [5.533, 2.259, 11.375], [3.393, 0.436, 9.876], [3.959, 6.512, 17.782], [5.394, 1.496, 16.083], [9.446, 9.248, 14.132], [2.24, 7.258, 16.149], [5.989, 5.16, 16.147], [5.948, 0.336, 10.582], [9.281, 0.926, 14.737], [7.458, 0.663, 16.046], [1.167, 1.599, 16.52], [7.585, 2.862, 14.861], [7.383, 9.394, 14.884], [5.299, 3.477, 14.932], [3.81, 8.738, 20.069], [9.543, 3.531, 18.115]]}, "structure_after_r2SCAN": {"cell_angstrom": [10.5, 10.5, 29.0], "elements": "Si Si Si O Si O Si O O O O Si Si Si Si O O Si O Si Si O O Si O Si O O Si O O Si O Si O Si Si O Si Si Si O O O O O O O O Si O O O O Si O O O O O O O O O O O O O O O O O O Hf Hf O O O O O O O O O Hf O O O O O O O O Hf O O O Hf O Hf O O Hf O Hf Hf Hf O O O Hf O O Hf Hf O O Hf O O Hf Hf O O O Hf Hf O O Hf Hf O Hf O O O O Hf Hf O O Hf O O Gd Sr Sr O O O O Gd Gd O Gd O Gd O O O Gd O O", "tags": "1011110001110111010111011010011010000100011100000101010010010000010101112111121121112221222121112212112211222222221122221121211112112121121212211111111111111111111", "positions_angstrom": [[2.987, 7.33, 11.202], [4.583, 10.281, 6.115], [5.599, 6.154, 10.998], [10.064, 10.35, 12.234], [8.533, 2.513, 13.982], [8.316, 3.794, 10.057], [7.96, 3.932, 8.5], [3.571, 0.845, 5.357], [2.392, 4.998, 7.619], [-0.016, 5.598, 16.177], [5.975, 6.963, 9.638], [8.526, 6.283, 11.95], [2.43, 1.911, 5.874], [3.001, 10.414, 11.392], [4.536, 3.232, 10.405], [2.895, 3.157, 10.514], [4.439, 0.126, 7.718], [2.525, 5.118, 13.164], [9.932, 1.533, 7.373], [9.284, 3.481, 11.324], [9.246, 10.08, 10.91], [4.553, 7.198, 11.741], [4.771, 2.489, 8.895], [1.705, 2.694, 11.533], [4.991, 4.77, 10.424], [3.667, 1.329, 8.519], [3.096, 6.677, 9.717], [2.744, 3.464, 5.446], [8.448, 7.494, 6.672], [8.789, 7.132, 13.279], [2.08, 1.143, 12.0], [3.612, 7.319, 6.402], [2.12, 6.399, 12.187], [7.721, 10.218, 5.933], [0.664, 5.128, 5.753], [2.115, 6.365, 8.45], [6.062, 6.389, 8.14], [0.222, 2.837, 10.866], [2.249, 4.91, 5.994], [8.604, 1.15, 8.227], [9.87, 1.815, 5.769], [4.098, 4.834, 13.156], [10.127, 9.008, 10.023], [8.868, 6.825, 10.454], [9.361, 3.34, 5.432], [0.924, 1.578, 5.304], [7.606, 2.42, 8.042], [9.434, 7.773, 7.949], [8.337, 8.736, 5.631], [9.917, 7.519, 9.447], [4.711, 6.505, 7.28], [8.528, 2.478, 12.335], [7.852, 10.403, 7.546], [7.733, 9.659, 11.414], [9.651, 4.77, 6.175], [9.295, 4.494, 7.748], [0.683, 6.522, 9.205], [6.132, 10.405, 5.588], [3.072, 6.178, 5.346], [9.386, 4.906, 12.081], [4.128, 8.732, 5.816], [7.008, 7.414, 7.365], [8.808, 6.131, 5.841], [6.715, 4.896, 8.13], [2.352, 7.602, 7.411], [9.68, 3.527, 14.536], [8.712, 0.802, 5.19], [2.446, 8.872, 11.239], [2.51, 1.845, 7.501], [8.852, 0.794, 9.785], [6.894, 5.961, 11.937], [1.664, 3.798, 12.696], [7.748, 1.95, 23.312], [2.44, 7.076, 19.215], [7.352, 10.647, 19.249], [6.374, 5.633, 18.975], [6.02, 0.292, 17.746], [7.718, 3.701, 21.358], [2.9, 9.026, 15.073], [0.785, 7.539, 18.073], [0.064, 8.936, 23.386], [0.604, 10.354, 18.296], [8.634, 0.251, 17.54], [1.97, 5.512, 14.631], [3.872, 5.439, 21.842], [7.752, 8.943, 23.322], [7.715, 10.69, 21.366], [0.892, 3.768, 17.674], [4.992, 3.692, 21.546], [2.502, 1.943, 23.324], [7.721, 7.201, 21.356], [3.623, 1.967, 19.731], [-0.252, 7.195, 21.557], [2.281, 3.705, 19.245], [8.655, 7.115, 17.657], [8.836, 1.922, 19.656], [2.504, 8.934, 23.312], [6.462, 7.192, 22.938], [3.219, 0.652, 17.619], [9.128, 5.447, 21.843], [6.104, 3.528, 17.569], [4.424, 10.222, 12.132], [6.457, 3.696, 22.938], [2.469, 7.172, 21.364], [7.501, 7.277, 19.341], [2.28, 0.284, 19.292], [9.128, 8.942, 21.855], [2.463, 10.696, 21.367], [2.464, 3.683, 21.358], [2.502, 5.43, 23.318], [9.129, 1.944, 21.85], [0.061, 1.945, 23.38], [0.059, 5.444, 23.376], [6.46, 10.694, 22.946], [0.927, 3.73, 15.577], [1.158, 5.436, 19.503], [-0.26, 3.694, 21.56], [1.213, 10.69, 22.956], [5.313, 8.94, 23.37], [-0.258, 10.692, 21.572], [7.47, 3.65, 19.179], [4.824, 5.311, 17.734], [5.307, 5.443, 23.368], [3.598, 3.691, 17.672], [7.749, 5.451, 23.309], [-0.342, 5.48, 18.159], [4.872, 1.902, 18.016], [-0.272, 8.754, 15.74], [6.319, 1.968, 19.548], [1.212, 7.186, 22.949], [9.784, 8.955, 17.674], [8.83, 5.43, 19.745], [3.872, 1.944, 21.848], [8.939, 8.942, 19.651], [5.31, 1.949, 23.371], [1.098, 2.029, 19.45], [6.392, 8.846, 19.377], [3.88, 8.938, 21.846], [-0.305, 1.858, 18.014], [4.987, 10.693, 21.562], [2.658, 2.943, 14.975], [1.212, 3.69, 22.947], [4.994, 7.188, 21.547], [3.693, 5.423, 19.683], [2.646, 0.763, 15.56], [8.17, 5.461, 15.388], [4.964, 7.967, 14.297], [5.38, 2.354, 11.434], [3.331, 0.48, 9.867], [3.317, 6.731, 17.433], [4.838, 1.604, 15.784], [9.02, 9.322, 13.877], [1.608, 7.41, 15.826], [5.479, 5.646, 15.864], [6.039, 0.398, 10.901], [8.688, 1.002, 14.495], [6.86, 0.64, 15.757], [0.588, 1.751, 16.184], [7.097, 3.066, 14.549], [6.908, 9.299, 14.681], [4.866, 3.665, 14.892], [3.107, 8.937, 19.66], [8.898, 3.716, 17.74]]}, "run_times": ["melt and quench of 2 cells with the learned potential PET-MAD, 64 runs (163 atoms): 2,127 to 6,183 s each on 4 vCPUs (AMD EPYC, Intel Xeon).", "r²SCAN relaxation in VASP, 128 runs (163 atoms): 764 to 6,133 s each on 16 vCPUs (AMD EPYC, Intel Xeon).", "HSE06 single point in VASP, 4 runs (163 atoms): 1,410 to 1,821 s each on 16 vCPUs (AMD EPYC, Intel Xeon)."]}